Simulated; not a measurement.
{"formula": "Sc11Nb3O24", "space_group": "P1", "property": "point defect", "of": {"defect": "O vacancy", "site": ["O", "1a", 0.4749, 0.1511, 0.0073]}, "method": {"name": "DD-RSH-CAM supercell at one k-point, with the atoms held where r²SCAN left them after a search in PBEsol, and corrected for its size", "program": "VASP 6.6.1, with our DFT code for the band gap and the permittivities, and pydefect 0.10.1 for the correction", "known_error": "Seven anion vacancies' levels were 0.2 eV from measured ones on average."}, "notes": ["Charges from +2 to −2 were calculated, in a supercell of 114 atoms whose images lie 9.3 Å apart. There, at one mean-value k-point, away from Γ, VASP relaxed 14 defect structures with PBEsol, and then, with r²SCAN, the best at each charge that the defect held. A relaxation stops, often at its first step in the second functional, once it is predicted to gain under 4 meV more in the first or 8 meV in the second, and that gain is counted. One that runs out of steps may have up to 50 meV left. The size correction (after Kumagai and Oba) uses a static permittivity of 25 to 35 by axis. Of three sites it is on the one that is lowest at a charge of +2, by 0.09 and 0.14 eV in PBEsol. Its other charges were started only there, and on another site its levels may differ. Of the 24 sites that O has, only three were calculated.", "VASP then ran DD-RSH-CAM on four of the defect's structures and on the perfect cell, with the atoms held. Those are the states that were stable in r²SCAN or might become so, and the hybrid hasn't tested any other charge. The valence-band top is the perfect cell's highest level, moved by r²SCAN's step from its k-point to the true top, and the gap of 5.8 eV is DD-RSH-CAM's by our DFT code. DD-RSH-CAM's share of exact exchange falls from 100% at short range to 21% at long range, which is the inverse of the crystal's electronic permittivity, and is half way between at 0.3 Å. Where a band edge is made of d levels whose shell isn't full, DD-RSH-CAM's gap can be far too wide: by 1 to 3 eV in the monoxides from MnO to NiO (Liu et al., 2020, J. Phys.: Condens. Matter 32, 015502). In our tests it is 0.7 eV too wide in TiO₂, whose shell is empty, and in LiCoO₂, whose cobalt has no moment, it is 6.5 eV where HSE06 gives 4.2.", "The remaining notes are on the crystal's structure and ground state.", "In a wide-gap oxide of Ti, V, Nb, Ta, Mo or W, the gap in r²SCAN is typically 0 to 15% below the measured edge of absorption, by our tests."], "caution": "Some of these results are doubtful; see the notes after them.", "values": {"host_band_gap_eV": 5.81, "stable_charges": null, "transition_levels": [{"charges": "+2/+1", "above_valence_band_eV": 4.55, "below_conduction_band_eV": 1.26}, {"charges": "+1/-1", "above_valence_band_eV": null, "below_conduction_band_eV": null}]}, "structure": {"cell": {"a": 7.866, "b": 7.887, "c": 7.921, "alpha": 71.33, "beta": 72.25, "gamma": 72.31}, "sites": [["Sc", "1a", 0, 0, 0], ["Sc", "1a", 0.02, 0.7955, 0.6767], ["Sc", "1a", 0.1776, 0.3567, 0.8835], ["Sc", "1a", 0.2123, 0.1602, 0.5556], ["Sc", "1a", 0.3159, 0.971, 0.2177], ["Sc", "1a", 0.4994, 0.4954, 0.4864], ["Sc", "1a", 0.5347, 0.2833, 0.176], ["Sc", "1a", 0.6789, 0.8613, 0.3817], ["Sc", "1a", 0.7099, 0.6495, 0.0634], ["Sc", "1a", 0.8231, 0.4649, 0.7112], ["Sc", "1a", 0.8914, 0.1789, 0.3511], ["Nb", "1a", 0.0995, 0.5815, 0.2858], ["Nb", "1a", 0.3928, 0.6759, 0.8419], ["Nb", "1a", 0.6062, 0.0791, 0.7762], ["O", "1a", 0.0194, 0.2416, 0.7842], ["O", "1a", 0.0208, 0.3498, 0.4033], ["O", "1a", 0.0982, 0.1642, 0.1095], ["O", "1a", 0.1123, 0.9897, 0.4583], ["O", "1a", 0.1904, 0.8041, 0.1544], ["O", "1a", 0.2032, 0.8935, 0.7818], ["O", "1a", 0.2502, 0.5063, 0.0333], ["O", "1a", 0.2794, 0.5882, 0.6887], ["O", "1a", 0.3298, 0.4332, 0.3643], ["O", "1a", 0.3787, 0.2137, 0.6912], ["O", "1a", 0.4371, 0.0641, 0.3713], ["O", "1a", 0.4749, 0.1511, 0.0073], ["O", "1a", 0.52, 0.7443, 0.285], ["O", "1a", 0.5157, 0.8382, 0.8952], ["O", "1a", 0.588, 0.6626, 0.6169], ["O", "1a", 0.6056, 0.4887, 0.9466], ["O", "1a", 0.6918, 0.3027, 0.6441], ["O", "1a", 0.6911, 0.4024, 0.2686], ["O", "1a", 0.742, 0.9841, 0.5552], ["O", "1a", 0.7774, 0.0793, 0.1919], ["O", "1a", 0.8303, 0.9384, 0.8685], ["O", "1a", 0.8809, 0.7072, 0.1903], ["O", "1a", 0.9333, 0.5636, 0.8676], ["O", "1a", 0.9698, 0.6586, 0.5079]], "relaxed_in": "r²SCAN", "starting_structure": "a calculated one from the Materials Project"}, "ground_state": {"method": "r²SCAN", "program": "our DFT code", "energy_above_hull_meV_per_atom": 8, "magnetic_order": "none"}, "notes_on_the_results": {"notes": ["The study in r²SCAN has these doubts. At a charge of −1, but for the move of the conduction-band bottom to HSE06's, electrons are bound hardly more deeply than in the perfect crystal, if at all, and may lie on the host. So that charge isn't counted. Whether a charge more negative than +1 is stable isn't known, since that turns on an energy that this method can't give. The hybrid ran only on its structures, so a level beside a charge of −1 isn't settled here either.", "At a charge of 0 it was run only without spin, between two states that have spin. So a lower state there may have been missed, and the level that skips it isn't settled.", "As the Fermi level rises through the gap, the defect's charge seems to go from +2 to +1, then −1. (+2/+1) lies 4.55 eV above the valence-band top and 1.26 eV below the conduction-band bottom. (+1/−1) isn't settled, and came out 4.71 eV above the valence-band top and 1.10 eV below the conduction-band bottom. It takes more than one electron at once (negative U), and there the charge 0 lies 0.27 eV higher.", "Counting from the valence-band top, the study from r²SCAN's energies, in HSE06's gap of 4.8 eV, has (+2/+1) at 3.83 eV; (+1/−1) at 4.09 eV. That puts (+2/+1) 0.97 eV and (+1/−1) 0.71 eV below HSE06's conduction-band bottom. Not all of that study's levels are settled.", "At a charge of +2, its nearest Nb (at first 1.97 Å away) moves about 0.3 Å outwards, and its 2 nearest Sc (at first 2.16 Å away) move about 0.2 Å outwards. At a charge of +1, with one unpaired electron and 60% of the atoms' spin on one Nb, its nearest Nb (at first 1.97 Å away) moves about 0.15 Å outwards, and its 2 nearest Sc (at first 2.16 Å away) move about 0.1 Å outwards. At a charge of −1, with one unpaired electron and 79% of the atoms' spin on two Nb, its nearest Nb (at first 1.97 Å away) moves about 0.05 Å outwards, and its 2 nearest Sc (at first 2.16 Å away) move about 0.05 Å outwards.", "At a charge of −1, DD-RSH-CAM leaves a force of 0.9 eV/Å, net of any in the perfect cell, on an atom, so that state might gain up to some tenths of an eV by relaxing."]}, "run_times": {"this_property": ["Our DFT code, r²SCAN DFPT permittivity and Born charges with their ground state (38 atoms, 3×3×3 k-mesh, further k-points of its own for the field's response): 56 s on 16 vCPUs (AMD EPYC).", "Our DFT code, RPA@r²SCAN dielectric matrix at one q-point with its ground state (38 atoms, 1 k-point, 1,801 empty bands, 150 eV screening cutoff): 32 s on 16 vCPUs (AMD EPYC).", "Our DFT code, DD-RSH-CAM single point (38 atoms, 12 k-points): 4.1 min on 16 vCPUs (AMD EPYC).", "Our DFT code, DD-RSH-CAM's screened stand-in single point with band energies (38 atoms, 12 k-points, bands at 3 k-points): 6.5 min on 16 vCPUs (Intel Xeon).", "Our DFT code, r²SCAN single point (38 atoms, 3×3×3 k-mesh): 71 s on 4 vCPUs (AMD EPYC).", "Our DFT code, HSE06 single point with band energies (38 atoms, 12 k-points, bands at 3 k-points): 5.1 min on 16 vCPUs (Intel Xeon).", "Our DFT code, r²SCAN single point with band energies (38 atoms, 60 k-points, bands at 4 k-points): 29 s on 16 vCPUs (AMD EPYC).", "Our DFT code, r²SCAN DFPT Γ-point phonons, permittivity and Born charges with their ground state (38 atoms, 3×3×3 k-mesh, further k-points of its own for the field's response): 4.9 min on 16 vCPUs (AMD EPYC).", "pydefect, finite-size charge corrections, 17 runs: 2 to 5 s each on 4 vCPUs, summing to 61 s.", "Its runs, timed or not, include those on the perfect crystal, and the semilocal search for the defect's structures."]}}